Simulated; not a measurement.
{"material": "K", "space_group": "Cmcm (63)", "method": "Plane-wave PAW DFT in our DFT code, on a perfect, fully ordered crystal, which may really be disordered, or stable only at another pressure or temperature. The main method, r²SCAN, relaxed it at 0 K within its space group, and searched its primitive cell for a lower electronic or magnetic state. Its Fermi surface is in r²SCAN, PBEsol, LAK (the meta-GGA of Lebeda, Aschebrock and Kümmel) and HSE06, all from that structure and any moments, with no further search. Spin–orbit coupling is left out unless it's named. The interpolated bands were cut into sheets at a row of energies, for a thermal mean at 295 K, and Chambers's formula was summed over the electrons' semiclassical orbits on them, without magnetic breakdown. Except in any section on phonons, the scattering isn't calculated. Every state is assumed to have either the same mean free path λ or the same relaxation time, whose size then cancels from the weak-field Hall coefficient. In r²SCAN, PBEsol, LAK and HSE06 the sheets are the program's coarser ones, since the run with the usual ones failed. The Hall tensors for assumed scattering in r²SCAN, PBEsol, LAK and HSE06, at 295 K, and any bands' parts of them, come instead from further runs, in which our own code summed the weak-field limit of Chambers's formula over the sheets' triangles, with no orbits. Those sheets were cut at the usual accuracy, though in r²SCAN, PBEsol, LAK and HSE06 without the program's optional refinement.", "definitions": "The Hall tensor R is that of E = (R B) × J, and is negative for electrons. Its mean is a third of its trace. The Hall density is 1/|eR|, from that mean, and counts the carriers only for a single round pocket. ρλ is the resistivity times an equal path, and its mean is that of the mean conductivity. The Hall mobility is the size of the mean R over the mean resistivity, so in an anisotropic metal it mixes directions. It's left out where the anisotropy is extreme, or puts it above the mobility for every choice of axes. The ballistic conductance is per area of the named plane. x lies along a, y in the plane of a and b, and z at right angles to both.", "tests": "Our tests, as shares of a Hall tensor's largest component (or of 0.5e-10 m³/C, if that is more), for assumed scattering: in the main method, finer meshes and sheets moved about 4,000 metals' tensors at 0 K by a median 0.3%, about one in 100 by over 10%, and the worst by 56%. Our own sum over the triangles stands in for the orbits where the usual sheets failed, where ρλ differs over tenfold between directions, or where the tensors at 0 and 295 K lie very far apart. In PBEsol, VASP with BoltzTraP2 repeated 131 cells of up to 8 atoms within a median 2.5% for equal paths and 5% for equal times, though a tenth were over about 20% off, and the worst 73%. The finer settings moved the mean transverse magnetoresistance at 100 T nm by a median 0.3% of itself and up to 20%, where it's over 0.001%. HSE06's k-mesh is twice as coarse as the others', and neither it nor the phonons' meshes were tested.", "lab_check": "Our Hall coefficients missed their lab check, which was fixed beforehand for equal paths. In 16 nonmagnetic elements at room temperature, the main method's differed from the measured ones by a median 59%, and had the wrong sign in 5 of the 14 that aren't near zero. For equal times they differed by 41%, with one of those signs wrong and another value near zero, and with the phonons' own scattering by 24% (in 15), with none wrong. Most of the measurements were taken at second hand, and one doubtful one was left out.", "series": ["Elemental metals: Hall coefficients"], "doubts": ["Some of these results are doubtful; see the notes after them."], "with_the_phonons'_scattering": {"method": "The linearised Boltzmann equation was solved at 295 K, at each functional's own 0 K lattice and without spin–orbit coupling, with harmonic phonons and their couplings from density-functional perturbation theory. It leaves out thermal expansion, anharmonicity, defects and all other scattering. The mean free path is ρλ over the resistivity, averaged over three axes.", "by_method": {"r²SCAN": {"Hall_coefficient_1e-10_m3_C": {"field along a": -4.8, "field along b": -4.8, "field along c": -4.8, "mean": -4.8}, "resistivity_uohm_cm": {"along a": 3.19, "along b": 3.19, "along c": 3.22, "mean": 3.2}, "mean_free_path_nm": 71.8, "Hall_mobility_cm2_V_s": 150.0, "cell_lengths_A": [4.773, 8.264, 15.588]}, "PBEsol": {"Hall_coefficient_1e-10_m3_C": {"field along a": -4.45, "field along b": -4.45, "field along c": -4.44, "mean": -4.45}, "resistivity_uohm_cm": {"along a": 5.27, "along b": 5.27, "along c": 5.3, "mean": 5.28}, "mean_free_path_nm": 41.3, "Hall_mobility_cm2_V_s": 84.0, "cell_lengths_A": [4.653, 8.057, 15.186]}, "RPBE": {"Hall_coefficient_1e-10_m3_C": {"field along a": -5.05, "field along b": -5.05, "field along c": -5.04, "mean": -5.05}, "resistivity_uohm_cm": {"along a": 6.78, "along b": 6.78, "along c": 6.82, "mean": 6.8}, "mean_free_path_nm": 34.9, "Hall_mobility_cm2_V_s": 74.0, "cell_lengths_A": [4.853, 8.404, 15.839]}}, "the_resistivity's_lab_check": "This method passed its lab check on elemental metals. At room temperature the main method differed from the measured phonon-limited resistivities of 7 nonmagnetic cubic metals by 8% on average (6 too low), and gave no value for one hexagonal one. In the one magnet, whose scattering by spins it leaves out, it was 55% too low. It differed from less certain values for Ru by 13% on average (all too low)."}, "Hall_coefficient_at_295_K_for_assumed_scattering_1e-10_m3_C": {"r²SCAN": {"equal_mean_free_paths": {"field along a": -4.81, "field along b": -4.81, "field along c": -4.78, "mean": -4.8}, "equal_relaxation_times": {"field along a": -4.8, "field along b": -4.8, "field along c": -4.78, "mean": -4.79}}, "PBEsol": {"equal_mean_free_paths": {"field along a": -4.81, "field along b": -4.81, "field along c": -4.77, "mean": -4.8}, "equal_relaxation_times": {"field along a": -4.8, "field along b": -4.8, "field along c": -4.78, "mean": -4.79}}, "LAK": {"equal_mean_free_paths": {"field along a": -4.81, "field along b": -4.81, "field along c": -4.79, "mean": -4.8}, "equal_relaxation_times": {"field along a": -4.8, "field along b": -4.8, "field along c": -4.78, "mean": -4.79}}, "HSE06": {"equal_mean_free_paths": {"field along a": -4.8, "field along b": -4.8, "field along c": -4.79, "mean": -4.8}, "equal_relaxation_times": {"field along a": -4.8, "field along b": -4.8, "field along c": -4.79, "mean": -4.8}}}, "its_mean_for_equal_paths": {"sign": "All 4 methods with a value have it negative, though they share that assumption.", "range_across_methods_1e-10_m3_C": 0.0, "as_percent_of_their_mean_size": 0.0}, "from_that_mean": {"r²SCAN": {"sign": "as of electrons", "Hall_density_1e22_per_cm3": 1.3, "Hall_density_per_atom": 0.999, "Hall_mobility_for_each_nm_of_path_cm2_V_s": 2.09}, "PBEsol": {"sign": "as of electrons", "Hall_density_1e22_per_cm3": 1.3, "Hall_density_per_atom": 1.0, "Hall_mobility_for_each_nm_of_path_cm2_V_s": 2.09}, "LAK": {"sign": "as of electrons", "Hall_density_1e22_per_cm3": 1.3, "Hall_density_per_atom": 0.999, "Hall_mobility_for_each_nm_of_path_cm2_V_s": 2.09}, "HSE06": {"sign": "as of electrons", "Hall_density_1e22_per_cm3": 1.3, "Hall_density_per_atom": 0.999, "Hall_mobility_for_each_nm_of_path_cm2_V_s": 2.09}}, "by_band_in_r²SCAN_for_equal_paths": {"about": "The bands near the Fermi level, upwards in energy, but for those with next to no part. Two that a screw axis sticks together on a face of the zone count as one.", "bands": [{"percent_of_the_conductivity": 55.4, "part_of_the_mean_Hall_coefficient_1e-10_m3_C": -1.47}, {"percent_of_the_conductivity": 44.6, "part_of_the_mean_Hall_coefficient_1e-10_m3_C": -3.33}]}, "magnetoresistance": {"about": "The rise of the resistivity in a field, in % and to no finer than 0.001, for equal paths. It depends only on the field times the path. A mean is over fields and currents along x, y and z. These values have no lab check.", "transverse_mean": {"r²SCAN": {"100 T nm": 0.6, "1000 T nm": 8.3}, "PBEsol": {"100 T nm": 0.6, "1000 T nm": 8.3}, "LAK": {"100 T nm": 0.6, "1000 T nm": 8.3}, "HSE06": {"100 T nm": 0.6, "1000 T nm": 8.3}}, "longitudinal_mean": {"r²SCAN": {"100 T nm": 0.005, "1000 T nm": 0.009}, "PBEsol": {"100 T nm": 0.005, "1000 T nm": 0.014}, "LAK": {"100 T nm": 0.004, "1000 T nm": 0.007}, "HSE06": {"100 T nm": 0.005, "1000 T nm": 0.01}}, "in_r²SCAN_at_100_T_nm": {"field along x": {"current along x": 0.006, "current along y": 0.01, "current along z": 1.8}, "field along y": {"current along x": 0.01, "current along y": 0.006, "current along z": 1.8}, "field along z": {"current along x": 0.001, "current along y": 0.001, "current along z": 0.001}}}, "Fermi_surface": {"r²SCAN": {"rho_lambda_1e-16_ohm_m2": {"along a": 22.9, "along b": 23.0, "along c": 23.1, "mean": 23.0}, "mean_speed_1e5_m_s": 8.43, "ballistic_conductance_1e15_S_m2": {"(001)": 0.325, "(100)": 0.326, "(010)": 0.326, "(110)": 0.326, "(101)": 0.327, "(011)": 0.326, "(111)": 0.326}}, "PBEsol": {"rho_lambda_1e-16_ohm_m2": {"along a": 22.9, "along b": 23.0, "along c": 23.1, "mean": 23.0}, "mean_speed_1e5_m_s": 7.86, "ballistic_conductance_1e15_S_m2": {"(001)": 0.325, "(100)": 0.327, "(010)": 0.326, "(110)": 0.326, "(101)": 0.327, "(011)": 0.326, "(111)": 0.326}}, "LAK": {"rho_lambda_1e-16_ohm_m2": {"along a": 22.9, "along b": 23.0, "along c": 23.1, "mean": 23.0}, "mean_speed_1e5_m_s": 8.67, "ballistic_conductance_1e15_S_m2": {"(001)": 0.325, "(100)": 0.326, "(010)": 0.326, "(110)": 0.326, "(101)": 0.327, "(011)": 0.327, "(111)": 0.327}}, "HSE06": {"rho_lambda_1e-16_ohm_m2": {"along a": 23.0, "along b": 23.0, "along c": 23.0, "mean": 23.0}, "mean_speed_1e5_m_s": 9.03, "ballistic_conductance_1e15_S_m2": {"(001)": 0.326, "(100)": 0.326, "(010)": 0.326, "(110)": 0.326, "(101)": 0.326, "(011)": 0.326, "(111)": 0.326}}}, "at_0_K": {"Hall_coefficient_1e-10_m3_C": {"r²SCAN": {"equal_mean_free_paths": {"field along a": -4.92, "field along b": -4.88, "field along c": -4.81, "mean": -4.87}, "equal_relaxation_times": {"field along a": -4.93, "field along b": -4.91, "field along c": -4.8, "mean": -4.88}}}, "largest_change_of_a_component_with_finer_meshes_and_sheets_in_r²SCAN": {"equal_mean_free_paths": {"1e-10_m3_C": 0.073, "percent_of_the_largest_component": 1.5}, "equal_relaxation_times": {"1e-10_m3_C": 0.083, "percent_of_the_largest_component": 1.7}}}, "copper_calculated_likewise": {"Hall_coefficient_at_295_K_1e-10_m3_C": {"with_the_phonons'_scattering": {"r²SCAN": -0.399, "PBEsol": -0.389, "RPBE": -0.477}, "equal_mean_free_paths": {"r²SCAN": -0.357, "PBEsol": -0.358, "LAK": -0.35, "HSE06": -0.375}, "equal_relaxation_times": {"r²SCAN": -0.452, "PBEsol": -0.453, "LAK": -0.444, "HSE06": -0.472}}, "transverse_magnetoresistance_at_100_T_nm_percent": {"r²SCAN": 0.027, "PBEsol": 0.027, "LAK": 0.027, "HSE06": 0.028}}, "structure_in_r²SCAN": {"conventional_cell": {"lengths_A": [4.7728, 8.2644, 15.5881], "angles_deg": [90.0, 90.0, 90.0]}, "primitive_vectors_A": [[2.3864, -4.1322, 0.0], [2.3864, 4.1322, 0.0], [0.0, 0.0, 15.5881]], "fractional_sites": [["K", 0.0, 0.0, 0.0], ["K", 0.0, 0.0, 0.5], ["K", 0.6664, 0.3336, 0.25], ["K", 0.3336, 0.6664, 0.75]]}, "notes_on_the_results": {"doubts": ["In r²SCAN it relaxed from that space group into P6_3/mmc (194)."]}, "run_times": ["r²SCAN relaxation of the crystal, with a search for lower electronic states, in our DFT code (4 atoms): 387 s on 32 vCPUs (Intel Xeon).", "r²SCAN Fermi sheets at 295 K, with their orbits in a magnetic field, in our DFT code, in which at least one calculation stopped for want of memory: 40 s on 16 vCPUs (Intel Xeon).", "r²SCAN Fermi sheets at 295 K, with their orbits in a magnetic field, in our DFT code (4 atoms): 21 s on 16 vCPUs (AMD EPYC).", "r²SCAN Fermi sheets at 0 K, with their orbits in a magnetic field, in our DFT code, 2 runs (4 atoms): 21 to 25 s each on 16 vCPUs (AMD EPYC).", "PBEsol Fermi sheets at 295 K, with their orbits in a magnetic field, in our DFT code, in which at least one calculation stopped for want of memory: 46 s on 16 vCPUs (AMD EPYC).", "PBEsol Fermi sheets at 295 K, with their orbits in a magnetic field, in our DFT code (4 atoms): 20 s on 16 vCPUs (AMD EPYC).", "LAK Fermi sheets at 295 K, with their orbits in a magnetic field, in our DFT code, in which at least one calculation stopped for want of memory: 118 s on 16 vCPUs (Intel Xeon).", "LAK Fermi sheets at 295 K, with their orbits in a magnetic field, in our DFT code (4 atoms): 33 s on 16 vCPUs (AMD EPYC 9755).", "HSE06 Fermi sheets at 295 K, with their orbits in a magnetic field, in our DFT code, in which at least one calculation stopped for want of memory: 56 s on 16 vCPUs (Intel Xeon).", "HSE06 Fermi sheets at 295 K, with their orbits in a magnetic field, in our DFT code (4 atoms): 62 s on 16 vCPUs (Intel Xeon).", "r²SCAN phonons and their Hall coefficient, in our DFT code (4 atoms): 1,217 s on 32 vCPUs (Intel Xeon).", "PBEsol relaxation of the crystal, with a search for lower electronic states, in our DFT code (4 atoms): 54 s on 32 vCPUs (AMD EPYC).", "PBEsol phonons and their Hall coefficient, in our DFT code (4 atoms): 333 s on 32 vCPUs (AMD EPYC).", "RPBE relaxation of the crystal, with a search for lower electronic states, in our DFT code (4 atoms): 57 s on 32 vCPUs (AMD EPYC).", "RPBE phonons and their Hall coefficient, in our DFT code (4 atoms): 379 s on 32 vCPUs (Intel Xeon).", "r²SCAN Fermi sheets at 295 K, for the sum over their triangles, in our DFT code (4 atoms): 11 s on 16 vCPUs (AMD EPYC).", "PBEsol Fermi sheets at 295 K, for the sum over their triangles, in our DFT code (4 atoms): 27 s on 16 vCPUs (AMD EPYC).", "LAK Fermi sheets at 295 K, for the sum over their triangles, in our DFT code (4 atoms): 47 s on 16 vCPUs (Intel Xeon).", "HSE06 Fermi sheets at 295 K, for the sum over their triangles, in our DFT code (4 atoms): 49 s on 16 vCPUs (Intel Xeon)."]}